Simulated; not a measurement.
{"formula": "MgTa1.286Bi0.714O6", "space_group": "P4_2/mnm", "property": "random alloy", "of": {"alloy": "Mg(Ta1-xBix)2O6", "x": 0.357}, "method": {"name": "r²SCAN on a special quasirandom cell of 126 atoms, at 0 K and without the entropy of mixing; the gap is HSE06's without spin–orbit coupling, self-consistent on one k-point, plus what a dense mesh adds in the end members, and with degenerate band edges averaged", "program": "The DFT code, and icet 4.0 for the arrangement", "known_error": "In our tests on 25 oxides of early transition metals to which it gave 2 to 4 eV, HSE06 missed the measured gap, mostly an edge of absorption, by 0.4 eV on average, and was usually too wide."}, "notes": ["The distances are means over each shared site's 6 nearest atoms."], "caution": "Some of these results are doubtful; see the notes after them.", "structure": {"cell": {"a": 4.773, "c": 9.379}, "sites": [["Mg", "2a", 0, 0, 0], [{"Ta": 0.643, "Bi": 0.357}, "4e", 0, 0, 0.3316], ["O", "4f", 0.3087, 0.3087, 0], ["O", "8j", 0.301, 0.301, 0.3275]], "relaxed_in": "r²SCAN", "starting_structure": "one between the relaxed MgTa2O6 and Bi2MgO6, both begun in the structure of MgTa2O6, which is a measured one from the Crystallography Open Database"}, "values": {"band_gap_eV": 2.64, "band_gap_with_spin_orbit_eV": 2.68, "gap_type": null, "bowing_at_this_x_eV": null, "end_members_gaps_in_this_structure_eV": {"MgTa2O6": 4.44, "Bi2MgO6": 1.04}, "mixing_energy_meV_per_atom": 14.6, "interaction_parameter_eV_per_shared_site": 0.285, "formation_energy_eV_per_atom": -2.496, "density_g_per_cm3": 7.81, "volume_Å3_per_atom": 11.87, "volume_above_vegards_law_percent": 0.1, "mean_nearest_neighbour_distances_Å": {"Ta–O": 1.99, "Bi–O": 2.09}}, "ground_state": {"method": "r²SCAN", "program": "dft", "energy_above_hull_meV_per_atom": 41}, "notes_on_the_results": {"notes": ["The conduction bottom has only 40% of its weight at Γ, unlike an end member's, so the gap counts as neither direct nor indirect. It may be narrower in a larger cell.", "The gap with spin–orbit coupling is HSE06's, plus the 0.04 eV that the coupling adds to r²SCAN's gap in this cell.", "The bowing has no value, since a band edge is unlike the end members'. Taken as they stand, the gaps would give 2.67 eV.", "Among measured and predicted phases the hull is of BiTaO4 (Pnna), Mg4Ta2O9 (P-3c1), solid O2 (C2/m) and MgTa2O6 (Pbcn), and lies 26 meV per atom below the end members in this structure, from which the mixing energy is taken.", "The structure is the supercell's average, in MgTa2O6's symmetry, and the atoms lie up to 0.16 Å from its sites. A learned potential took the relaxation's first steps, and DFT finished it.", "The formation energy is relative to hcp Mg, bcc Ta, rhombohedral Bi and O₂ molecules.", "The MgTa₂O₆ on the hull lies 6 meV per atom below a measured form, which is in space group P4_2/mnm (COD 2002433)."]}, "run_times": {"this_property": ["r²SCAN single point, 3 runs (18 atoms): from 4 s (36 k-points) to 16 s (192 k-points) on 4 vCPUs, summing to 28 s.", "r²SCAN relaxation (18 atoms, 75 k-points, 6 steps): 8 s on 4 vCPUs (Intel Xeon 6975P-C).", "r²SCAN single point with band energies, 3 runs (18 atoms, 75 k-points): from 7 s (bands at 10 k-points) to 11 s (bands at 59 k-points) on 4 vCPUs (Intel Xeon 6975P-C), summing to 25 s.", "r²SCAN+SOC single point with band energies (18 atoms, 36 k-points, bands at 12 k-points): 14 s on 4 vCPUs (AMD EPYC 9R45).", "The learned potential PET-MAD, first guess at the structure, which DFT may not use (18 atoms): 18 s on 4 vCPUs (Intel Xeon).", "r²SCAN single point, 7 runs (18 atoms): from 9 s (75 k-points, light settings) to 17 s (75 k-points, spin-polarised) on 4 vCPUs (Intel Xeon), summing to 99 s.", "r²SCAN relaxation, 2 runs: 11 s (18 atoms, 192 k-points, 5 steps) and 2.4 min (126 atoms, 2×2×2 k-mesh, 6 steps) on 16 vCPUs (Intel Xeon).", "r²SCAN relaxation, 2 runs (18 atoms): 14 s (64 k-points, 2 steps) and 16 s (36 k-points, 7 steps) on 4 vCPUs (Intel Xeon).", "r²SCAN single point with band energies, 2 runs: 14 s (18 atoms, 100 k-points, bands at 78 k-points) and 42 s (126 atoms, 1 k-point, bands at 3 k-points) on 16 vCPUs (Intel Xeon).", "r²SCAN single point with band energies, 3 runs (18 atoms): from 6 s (7 k-points, bands at 2 k-points) to 12 s (100 k-points, bands at 3 k-points) on 4 vCPUs (Intel Xeon), summing to 25 s.", "The learned potential PET-MAD, relaxations of the shaken end members, with the choice of their supercell (126 atoms): 99 s on 4 vCPUs (AMD EPYC).", "HSE06 single point with band energies, 4 runs (18 atoms, bands at 2 k-points): from 14 s (32 k-points) to 32 s (64 k-points) on 16 vCPUs (Intel Xeon), summing to 99 s.", "icet and the learned potential PET-MAD, search for a special quasirandom structure, and its relaxation to start DFT from (126 atoms): 84 s on 4 vCPUs (Intel Xeon).", "r²SCAN+SOC single point with band energies, 2 runs (18 atoms, 7 k-points, bands at 2 k-points): 16 to 20 s each on 4 vCPUs (Intel Xeon).", "r²SCAN+SOC single point with band energies (126 atoms, 1 k-point, bands at 1 k-point): 1.7 min on 16 vCPUs (Intel Xeon).", "HSE06 single point with unfolded bands (126 atoms, 1 k-point, bands at 2 k-points): 41 min on 16 vCPUs (Intel Xeon).", "Together these used 13 vCPU-hours.", "Of these, the runs added for a random alloy's supercell (methods run: r²SCAN, a learned potential, HSE06, r²SCAN+SOC) used 13 vCPU-hours.", "A calculation may also rest on runs that weren't added for it.", "Its runs, timed or not, include those on its pure end members."]}}